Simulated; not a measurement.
{"formula": "Ni2FeGa", "space_group": "Fm-3m", "property": "relaxed structure and formation energy", "method": {"name": "r²SCAN", "program": "dft", "known_error": "On magnetic metals in our tests, it missed measured formation enthalpies by 0.08 eV per atom and volumes by 2% on average."}, "notes": ["A learned potential took the relaxation's first steps, and DFT finished it. No distortion of lower symmetry was looked for, except any that an order of spins or orbitals brings, so the crystal may be unstable against one.", "The hull is built from a list of measured and predicted phases of these elements, in the same method. Most of those were relaxed by a learned potential and then loosely by DFT, which in a few left the potential's cell as it was.", "In our tests the cohesive energies of 22 transition metals missed by 0.4 eV per atom on average, and a compound carries its elements' errors in proportion.", "The states at the Fermi level are averaged over about 0.1 eV.", "The relaxed crystal is itself among the listed phases, one from the Materials Project.", "r²SCAN puts the magnetic metals Cr, Fe and Co too low in energy beside many of their compounds, so one that has been made can seem unstable, most of all where that element is among its competing phases. In our tests, the formation energies of CoSb, Co₂P, Zr₂Co, HfCo₂, FeGe, FeSi and Cr₃Si lay about 0.1 to 0.2 eV per atom above measured ones, but those of Pt's alloys with Cr or Fe (CrPt₃, FePt, FePt₃ and Fe₃Pt) lay about as far below.", "r²SCAN can give a metal moments that are too large, or that the real one lacks, and can choose the wrong order."], "structure": {"cell": {"a": 5.708}, "sites": [["Ni", "8c", 0.25, 0.25, 0.25], ["Fe", "4a", 0, 0, 0], ["Ga", "4b", 0.5, 0.5, 0.5]], "relaxed_in": "r²SCAN", "before_relaxation": {"source": "a calculated one from the Open Quantum Materials Database", "space_group": "Fm-3m", "cell": {"a": 5.751}, "sites": [["Ni", "8c", 0.25, 0.25, 0.25], ["Fe", "4a", 0, 0, 0], ["Ga", "4b", 0.5, 0.5, 0.5]]}}, "values": {"formation_energy_eV_per_atom": -0.233, "energy_above_hull_meV_per_atom": 29, "cohesive_energy_eV_per_atom": 4.44, "band_gap_eV": 0.0, "states_at_fermi_level_per_eV_per_atom": 0.92, "unenhanced_sommerfeld_coefficient_mJ_per_K2_per_mol_of_atoms": 2.18, "density_g_per_cm3": 8.68, "volume_Å3_per_atom": 11.62, "magnetic_order": "ferromagnetic", "kind_of_order_is_decided_in_this_method": true, "net_moment_μB_per_formula_unit": 3.75, "dimensions_of_bonding": 3, "is_polar": false, "nearest_neighbours_Å": {"Ni–Fe": 2.47, "Ni–Ga": 2.47}, "neighbours": {"Ni": "4 Ga at 2.47 Å, 4 Fe at 2.47 Å and 6 Ni at 2.85 Å", "Fe": "8 Ni at 2.47 Å and 6 Ga at 2.85 Å", "Ga": "8 Ni at 2.47 Å and 6 Fe at 2.85 Å"}, "lowest_mixture_of_other_formulas": [{"formula": "Ni13Ga9", "space_group": "C2/m", "share_of_atoms": 0.611, "formation_energy_eV_per_atom": -0.376, "structure_is_from": "the Materials Project"}, {"formula": "FeNi", "space_group": "P4/mmm", "share_of_atoms": 0.246, "formation_energy_eV_per_atom": -0.105, "structure_is_from": "the Materials Project"}, {"formula": "Fe8Ni", "space_group": "I4/mmm", "share_of_atoms": 0.143, "formation_energy_eV_per_atom": -0.044, "structure_is_from": "Alexandria"}], "energy_above_that_mixture_meV_per_atom": 29}, "measured": ["Measured on Ni2FeGa (orthorhombic martensite): saturation moment per atom 0.792 μB (5 K)."], "notes_on_the_results": {"notes": ["The formation energy is relative to ferromagnetic fcc Ni, ferromagnetic bcc Fe and α-Ga.", "Another structure of this formula, one built by analogy with a form of Ni₂MnGa, in space group I4/mmm, lies 4 meV per atom below the crystal, which counts as a tie, and has nearly the same volume."]}, "run_times": {"relaxation_and_ground_state": ["r²SCAN single point, 9 runs: from 3 s (4 atoms, 6×6×6 k-mesh, spin-polarised) to 20 s (8 atoms, 864 k-points, spin-polarised) on 4 vCPUs (AMD EPYC), summing to 1.9 min.", "r²SCAN single point, 2 runs (16 atoms, spin-polarised): 12 s (256 k-points, light settings) and 32 s (432 k-points) on 16 vCPUs (AMD EPYC).", "r²SCAN relaxation (4 atoms, 9×9×9 k-mesh, spin-polarised, 4 steps): 34 s on 4 vCPUs (AMD EPYC).", "r²SCAN relaxation, 5 runs (spin-polarised): from 7 s (8 atoms, 392 k-points, 2 steps) to 1.9 min (8 atoms, 392 k-points, 10 steps) on 16 vCPUs (AMD EPYC), summing to 4.7 min.", "r²SCAN single point with band energies (4 atoms, 17×17×17 k-mesh, bands at 145 k-points, spin-polarised): 22 s on 4 vCPUs (AMD EPYC).", "Together these used 98 vCPU-minutes."]}}